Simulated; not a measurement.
{"formula": "Hf4SiC2S", "space_group": "P-6m2", "property": "optical response and colour of a metal", "method": {"name": "r²SCAN", "program": "dft", "known_error": "In our tests on 21 metals, its reflectance near 633 nm missed the measured one by 4 percentage points in the median, but by 19 to 28 in copper, TiN and AuAl₂, and in an earlier test by 38 in VN."}, "notes": ["The spectrum is that of independent particles, without local fields or spin–orbit coupling. The free electrons' damping isn't calculated, but taken as 0.1 eV. The transitions between bands are smeared by 0.1 eV, and their lifetimes, which would smooth peaks and dips, are left out.", "A reflectance is a flat surface's at normal incidence, and the colour is that of its mirror reflection in daylight. They and ε are means over polarisations. The film is free-standing and has that mean ε, and the sunlight is AM1.5G. The sphere is far smaller than the wavelength, and a value for a range is a mean over photon energy.", "The lowest plasmon is taken as the first energy at which ε₁ rises through zero with an ε₂ under 2, or under 5 if that zero is sharp. The strongest peak of energy loss can lie far higher. Over 8 eV ε₁ often grazes zero, so the plasmon can be many eV wide, and another zero could have counted. Its energy hasn't been tested against measurement."], "values": {"unscreened_plasma_energy_of_free_electrons_eV": 3.92, "least_unscreened_plasma_energy_over_polarisations_eV": 2.69, "polarisation_of_plasmon_and_onset": "across c", "lowest_plasmon_eV": 20.64, "interband_onset_eV": null, "reflectance_percent": {"450 nm": 45, "550 nm": 51, "633 nm": 54, "650 nm": 56}, "permittivity_at_633_nm": {"ε1": -2.9, "ε2": 20}, "interband_ε2": {"0.5 eV": 43, "0.75 eV": 26, "1 eV": 26, "1.25 eV": 26, "1.5 eV": 26, "2 eV": 19, "3 eV": 11, "5 eV": 7.8}, "plasmonic_quality_−ε1/ε2_at_633_nm": 0.15, "colour_CIELAB": {"L*": 77, "a*": 2, "b*": 7, "C*": 7}, "sunlight_absorbed_by_an_opaque_piece_percent": 46, "daylight_through_a_10_nm_film_percent": 30, "width_of_hyperbolic_range_eV": 0.0, "absorption_of_a_small_sphere_in_water_um2_per_um3": {"400 to 700 nm": 17, "700 to 1350 nm": 5.2}, "mean_interband_ε2_from_800_to_2500_nm": 27}, "structure": {"cell": {"a": 3.327, "c": 12.673}, "sites": [["Hf", "2g", 0, 0, 0.3568], ["Hf", "2h", "1/3", "2/3", 0.1618], ["Si", "1a", 0, 0, 0], ["C", "2i", "2/3", "1/3", 0.2607], ["S", "1d", "1/3", "2/3", 0.5]], "relaxed_in": "r²SCAN", "starting_structure": "a calculated one from the Open Quantum Materials Database"}, "ground_state": {"method": "r²SCAN", "program": "dft", "energy_above_hull_meV_per_atom": 82, "magnetic_order": "none"}, "notes_on_the_results": {"notes": ["The free electrons' plasma energy is 3.92 eV (4.4 across c and 2.7 along c). The plasmon is given for light polarised across c, where the crystal conducts best. That polarisation's ε₁ first rises through zero at 0.98 eV, but with an ε₂ of 28 that is too damped to count as a plasmon. The lowest zero that is sharp, or has little loss, is the plasmon at 20.64 eV.", "For light polarised across c, the ε₂ of the transitions between bands is already over 1 at 0.3 eV, the lowest energy that is looked at, so no onset is given. A clear window, in which it stays under 1 just above the plasmon, is looked for only where the plasmon lies under 5 eV.", "At 633 nm, by axis, ε is −5.0 + 24i across c and 1.4 + 11i along c. Depending on the polarisation, it reflects 61% across c and 42% along c, a contrast of 18 points by the unrounded values.", "The absorption of a small sphere of it in water has no strong, clear peak between 0.5 and 5 eV, but rises to 44 μm² per μm³ by 5 eV. The sphere's plasmon needs ε₁ near −3.5 and a small ε₂.", "From 1.91 eV to 3.52 eV, ε₁ is negative for one polarisation and positive for another, and that is the widest of several such stretches. But to count as hyperbolic it has to be larger in size than ε₂ in both, and no such range is 0.05 eV wide. Within that stretch it comes nearest at 2.24 eV, where ε is −5.7 + 16i across c and 4.0 + 11i along c."]}, "run_times": {"this_property": ["r²SCAN single point with independent-particle optics (8 atoms, 676 k-points, 120 bands, k·p interpolation between the k-points): 85 s on 4 vCPUs (AMD EPYC)."]}}